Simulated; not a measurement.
{"formula": "Y6NiIr", "space_group": "Pmc2_1", "property": "Mössbauer parameters", "of": {"nucleus": "193Ir"}, "method": {"name": "r²SCAN", "program": "dft", "known_error": "These runs use the DFT code's usual PAW data, as the ground state did."}, "notes": ["The hyperfine field rests on the calculated magnetic order, leaves out its orbital and dipolar parts, which can be as large, and isn't given as a value. It has hardly been tested at this nucleus, and may be several times off.", "Spin–orbit coupling is left out, which can move the gradients at and beside Ir. In our tests it moved some heavy elements' by next to nothing, and Bi's in Bi₂Se₃ by over half.", "The gradients are those of the magnetic state, whose order, uneven filling of the orbitals or slight distortion can give a site a gradient or an asymmetry that the structure's symmetry forbids."], "caution": "The crystal's structure or ground state is in some doubt; see the notes after the results.", "values": {"sites": {"Ir": {"isomer_shift_mm_per_s": 2.73, "quadrupole_splitting_mm_per_s": 4.54, "Vzz_1e21_V_per_m2": 27.6, "asymmetry": 0.64, "Vzz_axis": "at 20° to its shortest bond (to Y)", "contact_hyperfine_field_T": null}}}, "structure": {"cell": {"a": 9.606, "b": 6.392, "c": 7.037}, "sites": [["Y", "2a", 0, 0.1085, 0], ["Y", "2b", 0.5, 0.3879, 0.0741], ["Y", "4c", 0.1831, 0.4269, 0.3671], ["Y", "4c", 0.3158, 0.0688, 0.7109], ["Ni", "2a", 0, 0.3046, 0.6539], ["Ir", "2b", 0.5, 0.2021, 0.4213]], "relaxed_in": "r²SCAN", "starting_structure": "a guess, made by putting other elements into another crystal's structure, and relaxing or resizing it with learned potentials"}, "ground_state": {"method": "r²SCAN", "program": "dft", "energy_above_hull_meV_per_atom": 8, "magnetic_order": "ferromagnetic"}, "notes_on_the_results": {"notes": ["The parameters are for atoms at rest. Velocities are for the γ ray of 73 keV. The splitting has the sign of eQVzz, for the ground level's tabulated quadrupole moment Q of +751 mb (Stone, IAEA, INDC(NDS)-0833, 2021).", "At Ir the calculation gives a contact hyperfine field of +23.0 T, counted as positive along the crystal's net spin moment.", "By Löwdin's projections in the DFT code, Ir's d orbitals hold 8.17 electrons, and dxy + dx²−y² − (dxz + dyz)/2 − dz² is 0.00, with z along the axis of Vzz. These counts move charge from anions to cations, so they compare only between sites with like neighbours, and to about 0.03 electron. A positive imbalance makes Vzz more positive, but uneven p orbitals, which aren't counted, often outweigh it.", "The isomer shift is against Ir metal, from the density at the nucleus by a straight line that is fitted to the measured shifts of 7 sites. So few sites make the known error itself unsure, and five of them are complex ions, which we calculated in salts of our own choice.", "The remaining notes are on the crystal's structure and ground state.", "DFT often gives a metal weak moments that the real one lacks, so this one's may not be real."]}, "run_times": {"this_property": ["r²SCAN single point with electric field gradients (16 atoms, 448 k-points, spin-polarised): 5.9 min on 16 vCPUs (Intel Xeon).", "r²SCAN single point with electric field gradients on a coarser k-mesh as a check (16 atoms, 240 k-points, spin-polarised): 2.6 min on 16 vCPUs (Intel Xeon).", "r²SCAN single point, 2 runs (16 atoms, 240 k-points, spin-polarised): 3.0 to 7.9 min each on 16 vCPUs (AMD EPYC).", "Together these used 5.2 vCPU-hours."]}}